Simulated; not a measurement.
{"formula": "YScO2(O2)", "space_group": "Cm", "property": "Raman spectrum", "method": {"name": "harmonic modes at Γ, from force constants, Born charges and Raman tensors by perturbation theory in r²SCAN, with Placzek's formula for a powder's areas at 532 nm and 300 K, off resonance", "program": "The DFT code, with our own scripts for the modes, their symmetries and their areas", "known_error": "In our tests on 40 insulators, half of 110 measured Raman lines were met within 1.4%, and nine in ten within 7%; the line of largest area was the one that is measured strongest in 8 of 10 crystals (whose spectra we took from memory), and no efficiency was set against a measured one."}, "notes": ["Strongest means of largest area. Widths aren't calculated, and a narrow line may stand taller.", "Only a few kinds of bond are examined in naming a mode's motion, so it may also stretch others.", "Polar modes are given at their transverse frequencies, with only the Raman area that is scattered within about 15 cm⁻¹ of those. Their longitudinal and oblique waves scatter at other frequencies, and are left out of the lines, the total and the shares.", "The remaining notes are on the crystal's structure and ground state.", "The gap in r²SCAN is typically 20 to 30% too narrow, by our tests."], "structure": {"cell": {"a": 6.687, "b": 3.558, "c": 5.945, "beta": 96.06}, "sites": [["Y", "2a", 0, 0, 0], ["Sc", "2a", 0.3608, 0, 0.4551], ["O", "2a", 0.038, 0, 0.3874], ["O", "2a", 0.3278, 0, 0.0969], ["O", "2a", 0.5855, 0, 0.7637], ["O", "2a", 0.7762, 0, 0.6639]], "relaxed_in": "r²SCAN", "starting_structure": "a calculated one from the Alexandria database"}, "values": {"lines_allowed_by_symmetry": 15, "strongest_line_cm-1": 921, "strongest_line_percent_of_area": 45, "strongest_line_efficiency_1e-9_per_cm_per_sr": 430, "total_efficiency_1e-9_per_cm_per_sr": 960, "lines": [{"frequency_cm-1": 166, "symmetry": "A″", "area_percent_of_strongest": 17, "kinetic_energy_and_motion": "Sc 51%, Y 37%"}, {"frequency_cm-1": 174, "symmetry": "A′", "area_percent_of_strongest": 8, "kinetic_energy_and_motion": "Sc 45%, Y 43%"}, {"frequency_cm-1": 268, "symmetry": "A′", "area_percent_of_strongest": 11, "kinetic_energy_and_motion": "O 71%, Sc 27%; shifts O₂ groups"}, {"frequency_cm-1": 293, "symmetry": "A″", "area_percent_of_strongest": 3, "kinetic_energy_and_motion": "O 73%, Sc 20%; shifts O₂ groups"}, {"frequency_cm-1": 302, "symmetry": "A′", "area_percent_of_strongest": 3, "kinetic_energy_and_motion": "Y 49%, O 45%; stretches Y–O"}, {"frequency_cm-1": 356, "symmetry": "A′", "area_percent_of_strongest": 10, "kinetic_energy_and_motion": "Sc 48%, O 47%; stretches Sc–O"}, {"frequency_cm-1": 361, "symmetry": "A″", "area_percent_of_strongest": 9, "kinetic_energy_and_motion": "O 95%; stretches Sc–O"}, {"frequency_cm-1": 375, "symmetry": "A′", "area_percent_of_strongest": 12, "kinetic_energy_and_motion": "O 81%, Sc 16%; stretches Sc–O"}, {"frequency_cm-1": 398, "symmetry": "A″", "area_percent_of_strongest": 15, "kinetic_energy_and_motion": "O 94%; turns O₂ groups"}, {"frequency_cm-1": 421, "symmetry": "A′", "area_percent_of_strongest": 10, "kinetic_energy_and_motion": "O 97%; stretches Sc–O and Y–O"}, {"frequency_cm-1": 456, "symmetry": "A″", "area_percent_of_strongest": 6, "kinetic_energy_and_motion": "O 94%; stretches Y–O"}, {"frequency_cm-1": 481, "symmetry": "A′", "area_percent_of_strongest": 6, "kinetic_energy_and_motion": "O 97%; stretches Sc–O"}, {"frequency_cm-1": 494, "symmetry": "A′", "area_percent_of_strongest": 4, "kinetic_energy_and_motion": "O 91%; stretches Y–O"}, {"frequency_cm-1": 503, "symmetry": "A′", "area_percent_of_strongest": 8, "kinetic_energy_and_motion": "O 94%; stretches Y–O"}, {"frequency_cm-1": 921, "symmetry": "A′", "area_percent_of_strongest": 100, "kinetic_energy_and_motion": "O 100%; stretches O–O"}], "optical_modes_by_where_symmetry_allows_them": {"Raman and infrared": "10A′ + 5A″"}, "mean_electronic_permittivity": 4.19}, "ground_state": {"method": "r²SCAN", "program": "dft", "energy_above_hull_meV_per_atom": 76, "magnetic_order": "none"}, "notes_on_the_results": {"notes": ["In the vibration at 921 cm⁻¹, with the largest move of an atom taken as 0.1 Å, the first-order changes of length include +0.20 Å for O–O (1.46 Å long), −0.05 to 0.00 Å for Sc–O (2.12 to 2.27 Å long, and changing most at 2.27) and −0.05 to 0.00 Å for Y–O (2.21 to 2.37 Å long, and changing most at 2.37).", "For the three strongest lines, the sites with at least 15% of the kinetic energy are: O3 (51%) and O4 (49%) in the A′ line at 921 cm⁻¹; Sc (51%) and Y (37%) in the A″ line at 166 cm⁻¹; O3 (51%) and O4 (40%) in the A″ line at 398 cm⁻¹. An element's sites are numbered in the structure's order.", "A separate calculation of its harmonic spectrum, by frozen waves, found no imaginary mode at its own wavevectors."]}, "run_times": {"this_property": ["r²SCAN DFPT Γ-point phonons, permittivity and Born charges with their ground state (6 atoms, 128 k-points, further k-points of its own for the field's response): 10 s on 16 vCPUs (AMD EPYC).", "r²SCAN DFPT Raman tensors and χ⁽²⁾ with their ground state (6 atoms, 75 k-points, further k-points of its own for the field's response): 21 s on 16 vCPUs (AMD EPYC).", "Together these used 8.3 vCPU-minutes."]}}